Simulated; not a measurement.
{"formula": "SrPdO3", "space_group": "C222_1", "property": "spin–orbit splittings at the band edges", "method": {"name": "r²SCAN with spin–orbit coupling", "program": "dft", "known_error": "In our tests on 11 semiconductors with no atom heavier than tellurium, r²SCAN's split-off energies were typically 5% under the measured ones (in Carrier and Wei, arXiv:cond-mat/0403409), while its gaps are usually too narrow, and its spin splittings have had only one test against measurement (Sakano et al., arXiv:1205.3005)."}, "notes": ["The bands, and so the gap, were made self-consistent with spin–orbit coupling, with no atom moved.", "Coordinates of k are in the reciprocal axes of the conventional cell.", "The remaining notes are on the crystal's structure and ground state.", "In our tests on compounds of Rh, Ir, Pd, Pt or Au with oxygen or a halogen, the gap in r²SCAN was typically 30 to 50% narrower than HSE06's, which may itself be too wide."], "caution": "Some of these results are doubtful; see the notes after them.", "structure": {"cell": {"a": 5.618, "b": 9.563, "c": 9.664}, "sites": [["Sr", "4a", 0.0454, 0, 0], ["Sr", "4b", 0, 0.3502, 0.25], ["Pd", "8c", 0.0387, 0.3295, 0.8871], ["O", "4a", 0.6129, 0, 0], ["O", "4b", 0, 0.828, 0.25], ["O", "8c", 0.1458, 0.2455, 0.4593], ["O", "8c", 0.2271, 0.4072, 0.7217]], "relaxed_in": "r²SCAN", "starting_structure": "a calculated one from the Open Quantum Materials Database"}, "values": {"r²SCAN_gap_without_the_coupling_eV": 1.19, "r²SCAN_gap_with_the_coupling_eV": 1.17, "valence_top_at": "near k = (0.42, 0.33, 0)", "conduction_bottom_at": "near k = (0.56, 0, 0)", "valence_spin_splitting_meV": 23, "valence_spin_splitting_coefficient_α_eV_Å": 0.12, "conduction_spin_splitting_meV": 12}, "ground_state": {"method": "r²SCAN", "program": "dft", "energy_above_hull_meV_per_atom": 9, "magnetic_order": "none"}, "notes_on_the_results": {"notes": ["r²SCAN's gap with the coupling, 1.17 eV, is well under HSE06's with spin–orbit coupling, 2.47, which can make the spin splittings many times too large.", "Without the coupling, neither edge is a threefold level that lies clear of the other bands, so no split-off energy is given.", "Spins at the valence edge: the band's two branches lie 23 meV apart. The edge lies 0.144 Å⁻¹ from the zone-boundary point k = (0.5, 0.5, 0), where time reversal makes them meet, and 17 meV higher than the band there. Near that point they part by 2αk, with a linear coefficient α of 0.12 eV Å roughly across [3 −1 0] and next to nothing along it. The spins point towards the point or away from it, in a radial pattern. Their component along any one axis makes up at most 52% of their squared length, with each direction of k weighted by its splitting squared. Rashba's pattern makes up 2% of the spins' squared length, with the same weights.", "Spins at the conduction edge: the band's two branches lie 12 meV apart, with their spins along [1 0 0]. The edge is a valley away from the k-points at which time reversal makes them meet, so it has no linear coefficient. Of such points the band comes nearest to the edge at Γ, 129 meV higher, near which its branches part by 2αk, with α of 0.12 eV Å along [0 0 1] and next to nothing across it."]}, "run_times": {"this_property": ["r²SCAN+SOC single point with band energies (20 atoms, 32 k-points, with a search for the band edges over many further k-points): 59 s on 16 vCPUs (AMD EPYC)."]}}